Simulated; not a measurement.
{"formula": "MnAlBr6", "space_group": "C2/m", "property": "band gap", "method": {"name": "HSE06, without phonons or spin–orbit coupling", "program": "dft", "known_error": "We have no test on such magnets, and in our tests on 44 magnetic insulators of 3d metals HSE06 missed the measured gap by 0.7 eV on average."}, "notes": ["Whether the gap is direct is judged in the zone of the magnetic cell, which is twice as large as the crystal's primitive cell and folds its bands.", "HSE06 can hold up moments and open a false gap in a compound that is really a metal, as many with one d electron or a mixed valence are.", "The remaining notes are on the crystal's structure and ground state.", "r²SCAN+U+rVV10 can choose the wrong magnetic order, or give one to a crystal that really has none."], "caution": "The crystal's structure or ground state is in some doubt; see the notes after the results.", "structure": {"cell": {"a": 6.558, "b": 11.094, "c": 6.277, "beta": 85.24}, "sites": [["Mn", "2a", 0, 0, 0], ["Al", "2c", 0, 0, 0.5], ["Br", "4i", 0.3122, 0, 0.2591], ["Br", "8j", 0.1458, 0.1549, 0.7429]], "relaxed_in": "r²SCAN+U+rVV10 (U = 1.7 eV on Mn)", "starting_structure": "a calculated one from the Alexandria database"}, "values": {"band_gap_eV": 1.01, "gap_type": "indirect", "least_direct_gap_eV": 1.11, "sizes_of_the_largest_moments_within_atomic_spheres_μB": {"Mn": 3.96}}, "ground_state": {"method": "r²SCAN+U+rVV10", "program": "dft", "energy_above_hull_meV_per_atom": 86, "band_gap_eV": 0.27, "magnetic_order": "antiferromagnetic"}, "notes_on_the_results": {"notes": ["The remaining notes are on the crystal's structure and ground state.", "The crystal's relaxation moved far from the starting structure."]}, "run_times": {"this_property": ["HSE06 single point with band energies, 2 runs (16 atoms, 18 k-points, spin-polarised): 59 s (bands at 5 k-points) and 62 s (bands at 7 k-points) on 16 vCPUs (Intel Xeon)."]}}